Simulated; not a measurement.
{"formula": "HfZn2", "space_group": "P6_3/mmc", "property": "Bader charges", "method": {"name": "r²SCAN, with Bader's analysis of the density", "program": "our DFT code", "known_error": "In our tests on over 100 crystals, our DFT code's and VASP's mean charges of an element differed by 0.01 e in the median, and by about 0.3 e at most, in perchlorates, where our DFT code's match a calculation with all the electrons."}, "notes": ["A Bader charge is not an oxidation state: in a salt it's usually smaller, and in an alloy it also counts how the atoms share the space.", "Our own script averages the atoms' charges, and gives any maximum of the density on a bond between two like atoms of a non-metal or metalloid to those atoms.", "Electrons between the atoms, as in an electride, count as an atom's unless the density has a maximum there.", "The values leave out spin–orbit coupling.", "The remaining notes are on the crystal's structure and ground state.", "r²SCAN can give a metal moments that are too large, or that the real one lacks, and can choose the wrong order."], "structure": {"cell": {"a": 5.163, "c": 16.761}, "sites": [["Hf", "4e", 0, 0, 0.0921], ["Hf", "4f", "1/3", "2/3", 0.1562], ["Zn", "4f", "1/3", "2/3", 0.627], ["Zn", "6g", 0.5, 0, 0], ["Zn", "6h", 0.8384, 0.6768, 0.25]], "relaxed_in": "r²SCAN", "starting_structure": "a calculated one from the Materials Project"}, "values": {"mean_charges_e": {"Hf": 1.07, "Zn": -0.54}, "mean_basin_volumes_Å3": {"Hf": 16.9, "Zn": 15.7}}, "ground_state": {"method": "r²SCAN", "program": "our DFT code", "energy_above_hull_meV_per_atom": 0, "magnetic_order": "ferromagnetic"}, "run_times": {"this_property": ["Our DFT code, r²SCAN single point with Bader charges (24 atoms, 300 k-points, spin-polarised): 96 s on 16 vCPUs (AMD EPYC)."]}}